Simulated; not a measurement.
{"formula": "CuSeF", "space_group": "P2/m", "property": "lattice thermal conductivity", "of": {"temperature_K": 300}, "method": {"name": "harmonic phonons by finite displacements in r²SCAN", "program": "Our DFT code for the forces and phonopy 4.13 for the interpolation, with our own scripts for the force constants and sums", "known_error": "In our tests of r²SCAN, 11 of 136 crystals with a measured structure had an imaginary mode, and in 7 crystals whose lowest mode was at 20i to 73i cm⁻¹, VASP's lay within 9 cm⁻¹ of it."}, "notes": ["Its magnetic state has less symmetry than its space group, as has any distortion that comes with it, which can split modes, and where it makes two kinds of one named point, the softer is listed.", "The electrons are smeared by 0.15 eV, which weakens any anomaly that comes from the Fermi surface.", "The k-points can move a metal's low modes far: in our tests a denser mesh raised one by half in one metal, and made a large imaginary one real in another.", "The spectrum is that of this magnetic state, and weak moments that the real metal lacks could hide an instability.", "The remaining notes are on the crystal's structure and ground state.", "Without a U, r²SCAN can turn an insulating oxide or halide with moments into a metal."], "caution": "Some of these results are doubtful; see the notes after them.", "structure": {"cell": {"a": 4.981, "b": 3.397, "c": 5.677, "beta": 104.9}, "sites": [["Cu", "1a", 0, 0, 0], ["Cu", "1h", 0.5, 0.5, 0.5], ["Se", "2m", 0.2024, 0, 0.6503], ["F", "2n", 0.2501, 0.5, 0.1606]], "relaxed_in": "r²SCAN", "starting_structure": "a calculated one from the Open Quantum Materials Database"}, "values": {"conductivity_W_per_m_K": null}, "ground_state": {"method": "r²SCAN", "program": "our DFT code", "energy_above_hull_meV_per_atom": 91, "magnetic_order": "antiferromagnetic", "kind_of_order_is_decided_in_this_method": false}, "notes_on_the_results": {"notes": ["No conductivity was calculated, since the Boltzmann equation needs every phonon to be real.", "The imaginary modes weren't calculated again with more k-points, although too few can make one where the bands are steep.", "There are imaginary modes at 5 of the 8 wavevectors that were calculated. The lowest calculated mode is 201i cm⁻¹ at Γ. It has 100% of its kinetic energy on F, and moves the atoms mostly along b. F moves furthest. So in r²SCAN the crystal would distort at 0 K, but that functional can invent such a mode in a magnetic metal. In our test it gave a stable ferromagnet (hcp Co) a mode of about 250i cm⁻¹ in two codes, where PBEsol has a real one at 266 cm⁻¹.", "The remaining notes are on the crystal's structure and ground state.", "Another structure of this formula, one from Alexandria in space group C2/m, lies 13 meV per atom below the crystal.", "The magnetic order is undecided, since the lowest states are too close to rank with confidence. DFT often gives a metal weak moments that the real one lacks, so this one's may not be real."]}, "run_times": {"this_property": ["Our DFT code, r²SCAN single point, 97 runs (spin-polarised): from 66 s (12 atoms, 480 k-points) to 16 min (24 atoms, 240 k-points) on 16 vCPUs (AMD EPYC), summing to 6.3 h.", "phonopy, phonon spectrum and thermal properties from given force constants (6 atoms): 2 s on 4 vCPUs (Intel Xeon).", "phonopy, phonon density of states from given force constants (6 atoms): 2 s on 4 vCPUs (Intel Xeon).", "Together these used 102 vCPU-hours."]}}